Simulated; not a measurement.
{"formula": "YAuIn5", "space_group": "P4/mmm", "property": "optical response and colour of a metal", "method": {"name": "r²SCAN", "program": "dft", "known_error": "In our tests on 21 metals, its reflectance near 633 nm missed the measured one by 4 percentage points in the median, but by 19 to 28 in copper, TiN and AuAl₂, and in an earlier test by 38 in VN."}, "notes": ["The spectrum is that of independent particles, without local fields or spin–orbit coupling. The free electrons' damping isn't calculated, but taken as 0.1 eV. The transitions between bands are smeared by 0.1 eV, and their lifetimes, which would smooth peaks and dips, are left out.", "A reflectance is a flat surface's at normal incidence, and the colour is that of its mirror reflection in daylight. They and ε are means over polarisations. The film is free-standing and has that mean ε, and the sunlight is AM1.5G. The sphere is far smaller than the wavelength, and a value for a range is a mean over photon energy. The dip is the lowest clear local minimum from 390 to 750 nm, and its place is only rough.", "The lowest plasmon is taken as the first energy at which ε₁ rises through zero with an ε₂ under 2, or under 5 if that zero is sharp. The strongest peak of energy loss can lie far higher. Over 8 eV ε₁ often grazes zero, so the plasmon can be many eV wide, and another zero could have counted. Its energy hasn't been tested against measurement."], "values": {"unscreened_plasma_energy_of_free_electrons_eV": 5.71, "least_unscreened_plasma_energy_over_polarisations_eV": 4.96, "polarisation_of_plasmon_and_onset": "across c", "lowest_plasmon_eV": 11.8, "interband_onset_eV": null, "reflectance_percent": {"450 nm": 64, "550 nm": 69, "633 nm": 69, "650 nm": 69}, "permittivity_at_633_nm": {"ε1": -14, "ε2": 27}, "dip_in_reflectance": {"wavelength_nm": 460, "reflectance_percent": 64}, "interband_ε2": {"0.5 eV": 96, "0.75 eV": 64, "1 eV": 40, "1.25 eV": 34, "1.5 eV": 27, "2 eV": 26, "3 eV": 15, "5 eV": 4.0}, "plasmonic_quality_−ε1/ε2_at_633_nm": 0.52, "colour_CIELAB": {"L*": 86, "a*": -1, "b*": 4, "C*": 4}, "sunlight_absorbed_by_an_opaque_piece_percent": 29, "daylight_through_a_10_nm_film_percent": 18, "width_of_hyperbolic_range_eV": 0.0, "absorption_of_a_small_sphere_in_water_um2_per_um3": {"400 to 700 nm": 12, "700 to 1350 nm": 3.7}, "mean_interband_ε2_from_800_to_2500_nm": 49}, "structure": {"cell": {"a": 4.762, "c": 7.535}, "sites": [["Y", "1a", 0, 0, 0], ["Au", "1b", 0, 0, 0.5], ["In", "1c", 0.5, 0.5, 0], ["In", "4i", 0, 0.5, 0.2911]], "relaxed_in": "r²SCAN", "starting_structure": "a calculated one from the Alexandria database"}, "ground_state": {"method": "r²SCAN", "program": "dft", "energy_above_hull_meV_per_atom": 67, "magnetic_order": "none"}, "notes_on_the_results": {"notes": ["The free electrons' plasma energy is 5.71 eV (6.1 across c and 5.0 along c). The plasmon is given for light polarised across c, where the crystal conducts best. With the transitions between bands, the lowest plasmon lies at 11.80 eV, where that polarisation's ε₁ rises through zero and ε₂, with the free electrons' part, is 0.43.", "For light polarised across c, the ε₂ of the transitions between bands is already over 1 at 0.3 eV, the lowest energy that is looked at, so no onset is given. A clear window, in which it stays under 1 just above the plasmon, is looked for only where the plasmon lies under 5 eV.", "The absorption of a small sphere of it in water has no strong, clear peak between 0.5 and 5 eV, but rises to 98 μm² per μm³ by 5 eV. The sphere's plasmon needs ε₁ near −3.5 and a small ε₂."]}, "run_times": {"this_property": ["r²SCAN single point with independent-particle optics (7 atoms, 384 k-points, 192-point k-mesh for the optics, 102 bands, k·p interpolation between the k-points): 63 s on 4 vCPUs (AMD EPYC)."]}}